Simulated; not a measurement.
{"formula": "CoNi2PdN", "space_group": "P4/mmm", "property": "relaxed structure and formation energy", "method": {"name": "r²SCAN", "program": "dft", "known_error": "On magnetic metals in our tests, it missed measured formation enthalpies by 0.08 eV per atom and volumes by 2% on average. Its competing phases and elements may have used any of our builds. Put on one zero, their energies agreed within 0.13 meV per atom in nine of ten, but about one magnetic run in fifty ended in another state."}, "notes": ["A learned potential took the relaxation's first steps, and DFT finished it. No distortion of lower symmetry was looked for, except any that an order of spins or orbitals brings, so the crystal may be unstable against one.", "The hull is built from a list of measured and predicted phases of these elements, in the same method. Most of those were relaxed by a learned potential and then loosely by DFT, which in a few left the potential's cell as it was.", "In our tests the cohesive energies of 22 transition metals missed by 0.4 eV per atom on average, and a compound carries its elements' errors in proportion.", "The states at the Fermi level are averaged over about 0.1 eV.", "Our list of phases has no other structure of this formula, so none was compared.", "r²SCAN can give a metal moments that are too large, or that the real one lacks, and can choose the wrong order."], "values": {"formation_energy_eV_per_atom": -0.018, "energy_above_hull_meV_per_atom": 1, "cohesive_energy_eV_per_atom": 4.6, "band_gap_eV": 0.0, "states_at_fermi_level_per_eV_per_atom": 0.82, "unenhanced_sommerfeld_coefficient_mJ_per_K2_per_mol_of_atoms": 1.92, "density_g_per_cm3": 9.14, "volume_Å3_per_atom": 10.78, "magnetic_order": "ferromagnetic", "kind_of_order_is_decided_in_this_method": true, "net_moment_μB_per_formula_unit": 3.33, "dimensions_of_bonding": 3, "is_polar": false, "nearest_neighbours_Å": {"Co–N": 1.87, "Ni–N": 1.9, "Ni–Pd": 2.66}, "neighbours": {"Co": "2 N at 1.87 Å (180° apart), 8 Ni at 2.66 Å and 4 Pd at 2.68 Å", "Ni": "2 N at 1.90 Å (180° apart), 4 Co at 2.66 Å, 4 Pd at 2.66 Å and 4 Ni at 2.68 Å", "Pd": "8 Ni at 2.66 Å and 4 Co at 2.68 Å [cuboctahedron]", "N": "2 Co at 1.87 Å and 4 Ni at 1.90 Å [NCo₂Ni₄ octahedron]"}, "shortest_distances_of_other_pairs_Å": {"Co–Co": 3.74, "Pd–Pd": 3.74}, "lowest_mixture_of_other_formulas": [{"formula": "CoNi", "space_group": "Pmma", "share_of_atoms": 0.362, "formation_energy_eV_per_atom": -0.024, "structure_is_from": "our own calculations"}, {"formula": "NiPd3", "space_group": "P4/mmm", "share_of_atoms": 0.267, "formation_energy_eV_per_atom": -0.023, "structure_is_by_analogy": true}, {"formula": "N2", "space_group": "Pa-3", "share_of_atoms": 0.2, "formation_energy_eV_per_atom": -0.016, "structure_is_from": "the Materials Project"}, {"formula": "CoNi8", "space_group": "I4/mmm", "share_of_atoms": 0.171, "formation_energy_eV_per_atom": -0.007, "structure_is_from": "Alexandria"}], "energy_above_that_mixture_meV_per_atom": 1}, "structure": {"cell": {"a": 3.796, "c": 3.741}, "sites": [["Co", "1a", 0, 0, 0], ["Ni", "2e", 0, 0.5, 0.5], ["Pd", "1c", 0.5, 0.5, 0], ["N", "1b", 0, 0, 0.5]], "relaxed_in": "r²SCAN", "before_relaxation": {"source": "a calculated one from the Alexandria database", "space_group": "P4/mmm", "cell": {"a": 3.817, "c": 3.772}, "sites": [["Co", "1a", 0, 0, 0], ["Ni", "2e", 0, 0.5, 0.5], ["Pd", "1c", 0.5, 0.5, 0], ["N", "1b", 0, 0, 0.5]]}}, "notes_on_the_results": {"notes": ["The formation energy is relative to ferromagnetic fcc Co (lower in r²SCAN than its usual form), ferromagnetic fcc Ni, fcc Pd (ferromagnetic in r²SCAN, unlike the real metal; the moments lower that metal by about 10 meV per Pd atom) and N₂ molecules."]}, "run_times": {"relaxation_and_ground_state": ["The learned potential PET-OMat, first guess at the structure, which DFT may not use (5 atoms): 9 s on 4 vCPUs (AMD EPYC).", "r²SCAN single point, 11 runs: from 8 s (5 atoms, 180 k-points, spin-polarised) to 37 s (10 atoms, 432 k-points, spin-polarised, light settings) on 4 vCPUs (AMD EPYC), summing to 3.6 min.", "r²SCAN single point, 2 runs (spin-polarised): 17 s (10 atoms, 800 k-points) and 39 s (20 atoms, 224 k-points, light settings) on 16 vCPUs (AMD EPYC).", "r²SCAN relaxation (5 atoms, 686 k-points, spin-polarised, 5 steps): 20 s on 4 vCPUs (AMD EPYC).", "r²SCAN relaxation (10 atoms, 392 k-points, spin-polarised, 5 steps): 20 s on 16 vCPUs (AMD EPYC).", "r²SCAN single point with band energies (5 atoms, 1,568 k-points, bands at 354 k-points, spin-polarised): 10 s on 16 vCPUs (AMD EPYC).", "Together these used 39 vCPU-minutes."]}}